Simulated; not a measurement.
{"material": "amorphous SiO₂/largely crystalline HfO₂ with an oxide layer of 50% Ra and 50% Zr", "family": "dipole layers between amorphous silica and largely crystalline hafnia", "design": {"dopant": "Zr", "codopant": "Ra", "share": 50}, "added_cations_1e14_per_cm2": {"Ra": 3.63, "Zr": 3.63}, "method": "Learned potentials made this structure. NEP89 quenched the two films, and PET-MAD relaxed them, and then, with every mass set to 25 u, melted the middle of the stack at 5000 K, held it at 3200 K for 4.5 ps, cooled it to 1400 K in 9 ps and then to 100 K, and relaxed it. r²SCAN at 500 eV (PAW, Γ point, dipole correction) then relaxed it for up to 12 steps, towards 0.12 eV/Å. Atoms tagged 0 stayed where the potentials put them, and those tagged 2 moved as one body. The undoped stacks' and crystalline oxides' values were calculated beforehand in the DFT code, with the same PAW files. A threshold shift is the vacuum step of a blank, which is the same stack with a layer of HfO₂, less this stack's.", "check_against_measurements": "This method missed its check: for six elements, differences between mean shifts were 0.32 V off, where 0.25 was allowed and predicting no change gives 0.44. That supports a large change's direction, and not its size. The other quantities are unchecked. No measured shift was compared for Ra. No measured shift was compared for Zr.", "limits": "There is no silicon channel, gate metal or fixed charge, and the layer was put at the interface by hand. The potentials have no explicit long-range electrostatics. PET-MAD's energies favour large dipoles more than r²SCAN's do, so it probably exaggerates differences between layers. The slab's free faces can set its gap. The melt's height is fixed by an assumed volume for each oxide, which the added thickness mostly repeats.", "note": "This is one small glass. Its step scatters from glass to glass by 0.6 to 1.2 V, depending on the layer, so only the mean of many is a prediction. A state's shares are as the DFT code divides it among the atoms, and another division would give other shares.", "zero_of_the_shifts": "The blank only adds HfO₂ to HfO₂, which should shift nothing, yet its vacuum step lies 0.26 ± 0.05 V from that of the stack with no layer, for an unknown cause. So the zero of these shifts is unsure by about that much, and those from the blank were mostly more negative than the measured ones.", "threshold_shift_of_all_cells_V": {"mean": -0.737, "standard_error": 0.071, "cells": 128, "mean_from_the_stack_with_no_layer": -0.472}, "r2SCAN": {"vacuum_step_hafnia_less_silica_eV": -0.704, "slab_gap_eV": 4.328, "highest_filled_state_shares": {"O": 0.95, "Si": 0.01, "Hf": 0.02, "Ra": 0.01, "Zr": 0.02}, "lowest_empty_state_shares": {"O": 0.52, "Si": 0.06, "Hf": 0.34, "Ra": 0.06, "Zr": 0.02}, "threshold_shift_V": -1.191, "largest_force_left_eV_per_angstrom": 0.066, "dopants": {"Ra": {"effective_coordination_number": 5.6, "oxygen_bond_angstrom": 2.832, "share_of_its_oxygens_on_Si": 0.47, "share_of_its_oxygens_on_Hf": 0.47}, "Zr": {"effective_coordination_number": 5.03, "oxygen_bond_angstrom": 2.055, "share_of_its_oxygens_on_Si": 0.5, "share_of_its_oxygens_on_Hf": 0.33}}, "Si_O_Si_bridges": 42, "oxygens_on_one_Si": 13, "O_O_bonds": 0}, "structure_from_the_learned_potentials": {"cell_angstrom": [10.5, 10.5, 30.0], "elements": "O O O O Si Si O Si Si Si Si O O Si O O O O Si O O O Si O O O Si Si O Si Si Si Si O O O O Si O O O Si O Si O O O O Si O O O O O O Si Si O Si O O O O O Si O O O O Si O O Hf O O O O O O O O O O O O O O Hf O Hf O Hf O O Hf O O O O O Hf Hf O Hf O O O O O Hf O Hf Hf Hf O Hf O Hf O Hf O O O O O O Hf Hf Hf O Hf O O O Hf Hf Hf O O O O Hf Hf O O Ra O Zr O Zr Ra Zr Ra O O O Ra O Zr O O O O O", "tags": "11100110101111110100100100100100010101110111101110000011010011101010010111211112112221122211221212112121222222211222121212121112221211212112111211111111111111111111", "positions_angstrom": [[2.973, 5.443, 13.05], [7.488, 7.155, 13.488], [0.373, 5.895, 13.093], [1.158, 9.436, 7.544], [10.282, 9.322, 8.351], [6.14, 6.374, 13.041], [6.187, 0.455, 12.989], [3.871, 9.848, 6.859], [1.489, 4.724, 12.901], [7.702, 5.45, 6.81], [3.776, 0.228, 9.754], [3.838, 6.859, 10.843], [0.7, 6.573, 10.578], [8.403, 7.904, 17.069], [2.035, 7.797, 12.374], [10.163, 1.44, 10.862], [6.388, 6.367, 6.611], [0.838, 10.258, 12.467], [8.786, 3.986, 9.203], [4.925, 8.612, 6.689], [10.279, 4.503, 9.366], [4.45, 1.598, 9.18], [5.206, 7.167, 7.372], [9.689, 8.036, 12.262], [5.641, 7.363, 8.937], [8.546, 9.056, 5.771], [3.394, 6.917, 12.399], [4.771, 2.083, 7.667], [7.656, 3.997, 6.076], [1.081, 5.082, 10.052], [1.164, 9.407, 5.933], [3.706, 4.853, 8.267], [9.131, 0.048, 6.174], [4.847, 4.906, 9.455], [3.899, 6.18, 7.331], [8.268, 3.382, 10.607], [9.299, 10.493, 7.803], [8.646, 1.922, 11.288], [7.257, 8.947, 11.632], [4.74, 7.316, 13.245], [9.624, 7.906, 7.89], [0.524, 7.186, 12.08], [2.749, 0.457, 14.23], [8.234, 8.476, 12.869], [4.962, 10.176, 10.756], [0.422, 7.996, 5.525], [2.335, 0.544, 10.489], [6.227, 6.082, 11.4], [5.222, 6.346, 10.149], [3.931, 3.467, 7.435], [6.352, 2.299, 7.535], [4.395, 0.877, 6.624], [0.125, 0.099, 5.467], [2.744, 9.601, 5.674], [7.222, 9.096, 17.036], [0.763, 0.214, 10.919], [9.46, 7.758, 6.254], [1.261, 8.673, 14.642], [7.792, 2.586, 6.881], [8.871, 6.288, 6.034], [8.519, 2.16, 12.89], [7.459, 0.911, 10.766], [6.001, 5.052, 13.915], [8.246, 1.367, 5.892], [6.432, 10.354, 11.527], [8.867, 2.793, 8.092], [1.493, 4.187, 11.365], [2.251, 5.004, 8.966], [7.91, 5.144, 8.416], [1.319, 10.15, 14.026], [3.472, 9.816, 8.447], [0.158, 9.558, 9.923], [1.925, 2.591, 19.094], [6.037, 4.241, 18.697], [1.502, 9.533, 24.53], [3.294, 0.808, 18.852], [1.816, 9.705, 17.122], [6.071, 0.824, 18.724], [5.72, 5.952, 20.609], [6.745, 6.035, 24.533], [0.51, 9.516, 20.635], [7.41, 6.431, 17.106], [1.817, 7.783, 22.713], [9.56, 9.538, 24.48], [9.557, 6.042, 24.488], [0.781, 7.801, 18.764], [0.481, 2.558, 20.59], [5.598, 0.785, 24.102], [4.347, 4.292, 22.52], [8.189, 6.038, 23.011], [3.243, 9.577, 20.868], [4.637, 7.78, 20.424], [4.347, 0.785, 22.515], [7.073, 4.287, 22.717], [7.187, 5.997, 19.142], [7.072, 0.786, 22.717], [3.205, 5.999, 20.79], [4.303, 6.045, 24.478], [0.503, 6.074, 20.583], [0.778, 4.328, 18.816], [5.601, 4.287, 24.105], [4.602, 0.81, 20.395], [7.071, 7.787, 22.72], [4.583, 4.28, 20.374], [1.82, 0.785, 22.713], [9.599, 0.787, 22.527], [9.559, 2.536, 24.482], [6.746, 9.537, 24.533], [1.818, 4.289, 22.707], [2.935, 9.534, 22.997], [4.304, 9.538, 24.47], [9.863, 0.779, 20.459], [2.024, 9.538, 19.186], [0.355, 0.785, 24.108], [9.598, 4.289, 22.528], [5.597, 7.786, 24.106], [6.358, 1.742, 15.231], [0.355, 4.286, 24.109], [8.474, 6.055, 20.79], [0.352, 7.784, 24.111], [8.462, 9.535, 20.796], [1.501, 6.032, 24.531], [8.636, 0.848, 18.807], [1.502, 2.539, 24.524], [3.298, 4.274, 18.768], [5.76, 2.547, 20.605], [7.234, 2.535, 19.218], [2.938, 6.037, 23.0], [8.187, 9.537, 23.009], [4.304, 2.538, 24.469], [9.896, 4.319, 20.378], [6.746, 2.536, 24.529], [5.73, 9.61, 20.598], [3.2, 2.566, 20.803], [8.189, 2.536, 23.008], [9.909, 7.794, 20.41], [2.936, 2.538, 22.995], [8.611, 7.794, 18.79], [8.439, 2.507, 20.851], [9.6, 7.784, 22.527], [8.542, 4.206, 18.834], [1.971, 6.045, 19.063], [7.174, 9.565, 19.137], [4.347, 7.785, 22.517], [8.928, 1.785, 16.157], [5.097, 2.838, 12.841], [9.676, 9.259, 16.993], [0.929, 7.96, 16.508], [3.316, 7.847, 18.908], [7.96, 1.02, 14.482], [4.57, 5.185, 16.371], [2.035, 2.212, 15.129], [9.067, 4.566, 15.882], [1.164, 3.606, 13.976], [2.023, 6.306, 16.945], [3.794, 2.972, 15.185], [4.808, 10.449, 16.274], [1.42, 2.279, 16.997], [10.306, 0.626, 17.026], [8.395, 9.59, 13.999], [0.732, 0.779, 18.905], [0.385, 0.672, 14.925], [6.087, 7.778, 18.998], [9.578, 7.071, 16.196]]}, "structure_after_r2SCAN": {"cell_angstrom": [10.5, 10.5, 30.0], "elements": "O O O O Si Si O Si Si Si Si O O Si O O O O Si O O O Si O O O Si Si O Si Si Si Si O O O O Si O O O Si O Si O O O O Si O O O O O O Si Si O Si O O O O O Si O O O O Si O O Hf O O O O O O O O O O O O O O Hf O Hf O Hf O O Hf O O O O O Hf Hf O Hf O O O O O Hf O Hf Hf Hf O Hf O Hf O Hf O O O O O O Hf Hf Hf O Hf O O O Hf Hf Hf O O O O Hf Hf O O Ra O Zr O Zr Ra Zr Ra O O O Ra O Zr O O O O O", "tags": "11100110101111110100100100100100010101110111101110000011010011101010010111211112112221122211221212112121222222211222121212121112221211212112111211111111111111111111", "positions_angstrom": [[2.893, 5.52, 13.061], [7.503, 7.205, 13.38], [0.305, 6.05, 12.997], [1.158, 9.436, 7.544], [10.282, 9.322, 8.351], [6.148, 6.407, 12.982], [6.122, 0.424, 12.968], [3.871, 9.848, 6.859], [1.39, 4.849, 12.872], [7.702, 5.45, 6.81], [3.731, 0.252, 9.743], [3.822, 6.807, 10.808], [0.705, 6.65, 10.478], [8.181, 8.071, 16.852], [2.043, 7.879, 12.268], [10.068, 1.472, 10.788], [6.388, 6.367, 6.611], [0.789, 10.338, 12.385], [8.786, 3.986, 9.203], [4.925, 8.612, 6.689], [10.272, 4.525, 9.33], [4.45, 1.598, 9.18], [5.206, 7.167, 7.372], [9.66, 8.136, 12.077], [5.641, 7.363, 8.937], [8.546, 9.056, 5.771], [3.37, 6.95, 12.354], [4.771, 2.083, 7.667], [7.656, 3.997, 6.076], [1.059, 5.136, 10.018], [1.164, 9.407, 5.933], [3.706, 4.853, 8.267], [9.131, 0.048, 6.174], [4.868, 4.899, 9.42], [3.899, 6.18, 7.331], [8.234, 3.415, 10.592], [9.299, 10.493, 7.803], [8.557, 1.942, 11.26], [7.198, 8.974, 11.525], [4.737, 7.317, 13.183], [9.624, 7.906, 7.89], [0.516, 7.31, 11.964], [2.642, 0.64, 14.117], [8.22, 8.534, 12.738], [4.879, 10.178, 10.758], [0.422, 7.996, 5.525], [2.267, 0.623, 10.398], [6.239, 6.082, 11.36], [5.224, 6.331, 10.131], [3.931, 3.467, 7.435], [6.352, 2.299, 7.535], [4.395, 0.877, 6.624], [0.125, 0.099, 5.467], [2.744, 9.601, 5.674], [7.018, 9.289, 16.813], [0.706, 0.287, 10.855], [9.46, 7.758, 6.254], [1.203, 8.787, 14.506], [7.792, 2.586, 6.881], [8.871, 6.288, 6.034], [8.426, 2.181, 12.85], [7.358, 0.955, 10.728], [6.075, 5.104, 13.889], [8.246, 1.367, 5.892], [6.359, 10.373, 11.493], [8.867, 2.793, 8.092], [1.42, 4.266, 11.356], [2.251, 5.004, 8.966], [7.91, 5.144, 8.416], [1.242, 10.288, 13.947], [3.472, 9.816, 8.447], [0.143, 9.579, 9.906], [1.711, 2.801, 18.932], [5.82, 4.431, 18.491], [1.294, 9.74, 24.329], [3.109, 0.999, 18.657], [1.584, 9.903, 16.964], [5.886, 1.026, 18.547], [5.519, 6.146, 20.393], [6.536, 6.242, 24.332], [0.298, 9.699, 20.472], [7.151, 6.636, 16.889], [1.608, 7.99, 22.512], [9.352, 9.745, 24.279], [9.348, 6.249, 24.286], [0.579, 7.998, 18.598], [0.264, 2.763, 20.42], [5.389, 0.992, 23.9], [4.139, 4.5, 22.319], [7.981, 6.246, 22.81], [3.045, 9.79, 20.681], [4.445, 7.984, 20.228], [4.138, 0.993, 22.314], [6.864, 4.494, 22.516], [6.987, 6.18, 18.924], [6.863, 0.994, 22.516], [3.005, 6.207, 20.603], [4.094, 6.252, 24.277], [0.293, 6.28, 20.412], [0.581, 4.531, 18.668], [5.393, 4.494, 23.903], [4.411, 1.016, 20.19], [6.863, 7.994, 22.518], [4.384, 4.477, 20.163], [1.612, 0.992, 22.512], [9.391, 0.994, 22.326], [9.35, 2.744, 24.28], [6.537, 9.744, 24.332], [1.609, 4.496, 22.506], [2.726, 9.742, 22.796], [4.096, 9.745, 24.269], [9.655, 0.975, 20.273], [1.816, 9.73, 19.017], [0.146, 0.992, 23.907], [9.39, 4.496, 22.327], [5.388, 7.993, 23.904], [6.242, 1.893, 15.088], [0.147, 4.493, 23.907], [8.258, 6.269, 20.594], [0.144, 7.991, 23.91], [8.249, 9.728, 20.587], [1.293, 6.239, 24.33], [8.458, 1.045, 18.606], [1.293, 2.746, 24.323], [3.094, 4.481, 18.581], [5.563, 2.757, 20.412], [7.032, 2.745, 19.019], [2.729, 6.244, 22.798], [7.979, 9.744, 22.808], [4.096, 2.745, 24.268], [9.683, 4.527, 20.18], [6.537, 2.744, 24.327], [5.534, 9.819, 20.394], [3.001, 2.766, 20.614], [7.981, 2.744, 22.806], [9.696, 7.986, 20.206], [2.728, 2.745, 22.794], [8.411, 7.956, 18.568], [8.228, 2.703, 20.655], [9.391, 7.991, 22.326], [8.326, 4.413, 18.653], [1.765, 6.235, 18.887], [6.979, 9.765, 18.926], [4.138, 7.992, 22.316], [8.795, 1.97, 15.983], [4.976, 2.826, 12.943], [9.472, 9.443, 16.822], [0.693, 8.127, 16.355], [3.126, 8.056, 18.731], [7.823, 1.039, 14.421], [4.353, 5.438, 16.205], [1.84, 2.369, 15.062], [8.591, 4.778, 15.354], [0.954, 3.765, 13.936], [1.834, 6.523, 16.8], [3.588, 3.101, 15.202], [4.556, 10.688, 16.207], [1.174, 2.457, 16.896], [10.124, 0.808, 16.904], [8.411, 9.647, 13.852], [0.555, 0.965, 18.787], [0.259, 0.778, 14.814], [5.908, 7.985, 18.832], [9.359, 7.239, 15.99]]}, "run_times": ["melt and quench of 2 cells with the learned potential PET-MAD, 64 runs (164 atoms): 1,951 to 5,797 s each on 4 vCPUs (AMD EPYC, Intel Xeon).", "r²SCAN relaxation, 128 runs (164 atoms): 260 to 1,866 s each on 16 vCPUs (AMD EPYC, Intel Xeon).", "HSE06 single point, 4 runs (164 atoms): 632 to 1,075 s each on 16 vCPUs (AMD EPYC, Intel Xeon)."]}